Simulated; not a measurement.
{"formula": "Rb3YTh2Te6", "space_group": "C2/m", "property": "orbital make-up of the electronic states", "method": {"name": "r²SCAN+rVV10, with Löwdin's projections of the states", "program": "our DFT code", "known_error": "In our tests on 61 crystals, our DFT code and VASP agreed within 0.05 eV on a centre and 1 point on a share nine times in ten, but another choice of orbitals often changes a share by 10 to 60% of itself, and typically moves a centre by 0.1 eV, or by 0.3 for an early metal's d and 0.7 for a metal's p."}, "notes": ["Our DFT code projects the states on free atoms' orbitals, made orthogonal by Löwdin's method, and our own script averages over energy, so counts and shares are approximate.", "A shell's centre is the mean energy of the middle 80% of its filled states, over all its element's atoms, and its marks are the means around their 10% and 90% points. Its count includes its share of the bonds, so a formally empty shell has one too.", "Energies are from the Fermi level, and states are counted down to −12 eV, or −17 for Rb 4p, Y 4d, Th 6d, Te 5s and Te 5p. A shell may have gaps between its marks, so its centre is a mean and needn't be a level. Weight in a distant band can pull a mark far out, and the centre too.", "Densities of states are of both spins, and are converged to about 5%, except beside narrow peaks and in dips. Those at the Fermi level are averaged over about 0.1 eV, so beside a steep edge they take in its tail.", "The empty d shell of Rb isn't projected on, though those of Ca, Sr and Ba are. So the other atoms' figures take in part of that weight, and can read up to about a fifth higher than they would beside one of those three.", "The rest of the states lies in shells that aren't named, such as most elements' outer s, or in no orbital, as between the atoms. Most metals' empty p shells aren't projected on, so their neighbours' counts and shares take in part of that weight.", "The d shells of Y and Th are wide enough to take in part of the neighbours' states, so their weight in the filled states and at the Fermi level can be too high.", "The f shell of Th is empty in the free atom, so its count is mixed in from other states, and its weight in the filled states and at the Fermi level depends much on the projection.", "These states are calculated without spin–orbit coupling, which would split Rb 4p, Te 5p, Th 5f and Th 6d."], "values": {"filled_shells": {"Rb 4p": {"electrons_per_atom": 6.0, "centre_eV": -12.93, "lower_mark_eV": -13.1, "upper_mark_eV": -12.4}, "Y 4d": {"electrons_per_atom": 2.0, "centre_eV": null, "lower_mark_eV": null, "upper_mark_eV": -0.2}, "Th 6d": {"electrons_per_atom": 2.7, "centre_eV": null, "lower_mark_eV": null, "upper_mark_eV": -0.2}, "Th 5f": {"electrons_per_atom": 0.5, "centre_eV": -2.79, "lower_mark_eV": -4.9, "upper_mark_eV": -0.6}, "Te 5s": {"electrons_per_atom": 1.7, "centre_eV": -11.87, "lower_mark_eV": -12.7, "upper_mark_eV": -11.3}, "Te 5p": {"electrons_per_atom": 4.7, "centre_eV": -3.55, "lower_mark_eV": -4.6, "upper_mark_eV": -2.7}}, "states_at_the_fermi_level_per_eV_per_atom": 0.55, "mean_states_per_eV_per_atom_in_ranges_from_the_fermi_level": {"−1.5 to 0 eV": 0.11, "−0.3 to 0 eV": 0.44, "0 to 0.3 eV": 0.74, "0 to 1.5 eV": 1.74}, "shares_at_the_fermi_level_percent": {"Th 6d": 49, "Y 4d": 17, "Th 5f": 14, "Te 5p": 9, "the rest": 11}, "states_at_the_fermi_level_per_eV_per_atom_of_its_element": {"Y 4d": 1.13, "Th 6d": 1.62, "Th 5f": 0.45, "Te 5s": 0.004, "Te 5p": 0.095}}, "structure": {"cell": {"a": 7.758, "b": 13.438, "c": 8.97, "beta": 106.76}, "sites": [["Rb", "2a", 0, 0, 0], ["Rb", "4g", 0, 0.3314, 0], ["Y", "2d", 0, 0.5, 0.5], ["Th", "4h", 0, 0.1662, 0.5], ["Te", "4i", 0.2426, 0, 0.7111], ["Te", "8j", 0.2342, 0.3358, 0.71]], "relaxed_in": "r²SCAN+rVV10", "starting_structure": "a calculated one from the Alexandria database"}, "ground_state": {"method": "r²SCAN+rVV10", "program": "our DFT code", "energy_above_hull_meV_per_atom": 33, "magnetic_order": "none"}, "notes_on_the_results": {"notes": ["Part of Y 4d lies far down, among the s bands, which pull its lower mark down to −9.2 eV, and can pull its centre too, which comes out at −3.44 eV, so neither is given as a value.", "Part of Th 6d lies far down, among the s bands, which pull its lower mark down to −9.5 eV, and can pull its centre too, which comes out at −3.64 eV, so neither is given as a value.", "Within 1.5 eV of the Fermi level the density of states, per eV and atom and averaged over about 0.1 eV, is highest (3.94) at +1.15 eV. It stays above half of that from +0.93 to +1.38 eV. Unaveraged, it is under 0.002, as in a gap or a very light band, from about −2.18 to −0.53 eV."]}, "run_times": {"this_property": ["Our DFT code, r²SCAN+rVV10 single point with density of states (12 atoms, 144 k-points, 800-point k-mesh for the density of states): 99 s on 16 vCPUs (Intel Xeon)."]}}